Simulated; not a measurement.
{"material": "amorphous Ti₀.₈La₀.₂O₁.₉ on GaN", "family": "amorphous insulators on GaN and silicon carbide", "design": {"channel": "GaN", "host": "Ti", "guest": "La", "share": 0.2, "nitrogen": 0}, "what": "one periodic stack of amorphous Ti₀.₈La₀.₂O₁.₉ and GaN(0001), with two interfaces", "formula": "Ga120La8Ti32H18N120O85", "method": "Quenched from the melt with the learned potential PET-MAD, and partly relaxed in r²SCAN with the channel's inner planes held. The barriers use this stack's line-up, HSE06 edges for the channel, and dielectric-dependent PBE0 edges for the vibrating glass. The channel is two mirrored halves, whose backs are capped with hydrogen and face each other across a gap.", "check_against_measurements": {"summary": "Barriers for holes were compared with 18 photoemission values from three groups, mostly of simple oxides on GaN. A change of insulator within one group's values was 0.63 eV off, against 1.03 eV for predicting no change, but among the metal oxides alone it was hardly better than predicting no change. Barriers for electrons failed the same check (1.6 eV off, no better than no change), and oxynitrides, the interface's own dipole and the other properties are unchecked.", "properties": {"barrier for holes": {"bar": "missed, with an error in a change of 0.63 eV, where 0.5 was allowed and predicting no change gives 1.03", "least_change_taken_as_resolved": "0.65 eV"}}, "failed": {"barrier for electrons": "an error in a change of 1.63 eV, against a bar of 0.50 and 1.60 for predicting no change"}}, "known_limit": "Against 12 measured cases on GaN and SiC, ten of this method's conduction edges were within about 0.8 eV, as often high as low. MgO's was about 3 eV too low, and that of an oxide of Al and Ti 1.5 eV too high. So a change in the barrier for electrons between insulators was no better than predicting none.", "caveats": ["By our own rule, a cell is partly crystallised if its cations' strongest Bragg peak is over half a perfect crystal's. Glassy ones have 0.15 to 0.4 of it, and some lie between.", "The hybrid's gaps of these glasses can miss those of real films by about 2 eV either way. Silica's is 9.9 eV against a measured 8.9 (Afanas'ev and Stesmans, 2000), and MgO's barriers on GaN are 2.3 eV for holes and 0.1 for electrons, against a measured 1.2 and 2.8 (Supardan and colleagues, 2019)."], "against_photoemission": "This very pair wasn't compared. In the check's TiO₂ on GaN, the insulator's conduction edge over the channel's valence edge is 0.53 eV above one group's measured value, and the barrier for holes is 0.34 eV above one group's measured value. This design may miss by another amount.", "quench_ps": 13.8, "partly_crystallised": false, "strongest_bragg_peak_of_the_cations": 0.22, "barriers_ev": {"electrons": 0.682, "holes": 0.996}, "r2scan_gap_at_one_k_point_ev": 2.314, "largest_force_left_ev_angstrom": 0.106, "structure_from_learned_potential": {"lattice_angstrom": [[9.567, 5.524, 0.0], [-9.567, 5.524, 0.0], [0.0, 0.0, 47.691]], "sites_fractional": [["Ga", 0.0012, 0.5023, 0.5885], ["Ga", 0.165, 0.8332, 0.5851], ["Ga", 0.0043, 0.0048, 0.5869], ["Ga", 0.17, 0.3343, 0.5893], ["Ga", 0.3337, 0.6688, 0.5884], ["Ga", 0.3346, 0.1684, 0.5873], ["Ga", 0.5029, 0.5009, 0.5889], ["Ga", 0.6732, 0.8357, 0.5906], ["Ga", 0.5025, 0.0055, 0.5906], ["Ga", 0.6694, 0.3362, 0.5894], ["Ga", 0.8352, 0.6663, 0.5875], ["Ga", 0.8322, 0.1655, 0.5903], ["N", 0.167, 0.6661, 0.5741], ["N", 0.3359, 0.0015, 0.575], ["N", 0.1714, 0.1716, 0.5738], ["N", 0.336, 0.5036, 0.5755], ["N", 0.5034, 0.8377, 0.5771], ["N", 0.5038, 0.3341, 0.5749], ["N", 0.6679, 0.6675, 0.5755], ["N", 0.834, 0.0029, 0.5751], ["N", 0.6672, 0.1684, 0.5759], ["N", 0.8347, 0.4991, 0.5746], ["N", 0.9991, 0.8333, 0.5737], ["N", 0.0009, 0.3334, 0.577], ["Ga", 0.1667, 0.6659, 0.5334], ["Ga", 0.3348, 0.0008, 0.5338], ["Ga", 0.1674, 0.1675, 0.5335], ["Ga", 0.3338, 0.5003, 0.5343], ["Ga", 0.5011, 0.8345, 0.535], ["Ga", 0.501, 0.3337, 0.534], ["Ga", 0.6666, 0.667, 0.5343], ["Ga", 0.8328, 0.0003, 0.5343], ["Ga", 0.6667, 0.1669, 0.5346], ["Ga", 0.8333, 0.4995, 0.5338], ["Ga", 0.9993, 0.8332, 0.5332], ["Ga", 0.9999, 0.3328, 0.5348], ["N", 0.0, 0.5, 0.5204], ["N", 0.1667, 0.8333, 0.5204], ["N", 0.0, 0.0, 0.5204], ["N", 0.1667, 0.3333, 0.5204], ["N", 0.3333, 0.6667, 0.5204], ["N", 0.3333, 0.1667, 0.5204], ["N", 0.5, 0.5, 0.5204], ["N", 0.6667, 0.8333, 0.5204], ["N", 0.5, 0.0, 0.5204], ["N", 0.6667, 0.3333, 0.5204], ["N", 0.8333, 0.6667, 0.5204], ["N", 0.8333, 0.1667, 0.5204], ["Ga", 0.0, 0.5, 0.4794], ["Ga", 0.1667, 0.8333, 0.4794], ["Ga", 0.0, 0.0, 0.4794], ["Ga", 0.1667, 0.3333, 0.4794], ["Ga", 0.3333, 0.6667, 0.4794], ["Ga", 0.3333, 0.1667, 0.4794], ["Ga", 0.5, 0.5, 0.4794], ["Ga", 0.6667, 0.8333, 0.4794], ["Ga", 0.5, 0.0, 0.4794], ["Ga", 0.6667, 0.3333, 0.4794], ["Ga", 0.8333, 0.6667, 0.4794], ["Ga", 0.8333, 0.1667, 0.4794], ["N", 0.1667, 0.6667, 0.466], ["N", 0.3333, 1.0, 0.466], ["N", 0.1667, 0.1667, 0.466], ["N", 0.3333, 0.5, 0.466], ["N", 0.5, 0.8333, 0.466], ["N", 0.5, 0.3333, 0.466], ["N", 0.6667, 0.6667, 0.466], ["N", 0.8333, 1.0, 0.466], ["N", 0.6667, 0.1667, 0.466], ["N", 0.8333, 0.5, 0.466], ["N", 0.0, 0.8333, 0.466], ["N", 1.0, 0.3333, 0.466], ["Ga", 0.1667, 0.6667, 0.4249], ["Ga", 0.3333, 1.0, 0.4249], ["Ga", 0.1667, 0.1667, 0.4249], ["Ga", 0.3333, 0.5, 0.4249], ["Ga", 0.5, 0.8333, 0.4249], ["Ga", 0.5, 0.3333, 0.4249], ["Ga", 0.6667, 0.6667, 0.4249], ["Ga", 0.8333, 1.0, 0.4249], ["Ga", 0.6667, 0.1667, 0.4249], ["Ga", 0.8333, 0.5, 0.4249], ["Ga", 0.0, 0.8333, 0.4249], ["Ga", 1.0, 0.3333, 0.4249], ["N", 0.0, 0.5, 0.4115], ["N", 0.1667, 0.8333, 0.4115], ["N", 0.0, 0.0, 0.4115], ["N", 0.1667, 0.3333, 0.4115], ["N", 0.3333, 0.6667, 0.4115], ["N", 0.3333, 0.1667, 0.4115], ["N", 0.5, 0.5, 0.4115], ["N", 0.6667, 0.8333, 0.4115], ["N", 0.5, 0.0, 0.4115], ["N", 0.6667, 0.3333, 0.4115], ["N", 0.8333, 0.6667, 0.4115], ["N", 0.8333, 0.1667, 0.4115], ["Ga", 0.0, 0.5, 0.3705], ["Ga", 0.1667, 0.8333, 0.3705], ["Ga", 0.0, 0.0, 0.3705], ["Ga", 0.1667, 0.3333, 0.3705], ["Ga", 0.3333, 0.6667, 0.3705], ["Ga", 0.3333, 0.1667, 0.3705], ["Ga", 0.5, 0.5, 0.3705], ["Ga", 0.6667, 0.8333, 0.3705], ["Ga", 0.5, 0.0, 0.3705], ["Ga", 0.6667, 0.3333, 0.3705], ["Ga", 0.8333, 0.6667, 0.3705], ["Ga", 0.8333, 0.1667, 0.3705], ["N", 0.1667, 0.6667, 0.3571], ["N", 0.3333, 1.0, 0.3571], ["N", 0.1667, 0.1667, 0.3571], ["N", 0.3333, 0.5, 0.3571], ["N", 0.5, 0.8333, 0.3571], ["N", 0.5, 0.3333, 0.3571], ["N", 0.6667, 0.6667, 0.3571], ["N", 0.8333, 1.0, 0.3571], ["N", 0.6667, 0.1667, 0.3571], ["N", 0.8333, 0.5, 0.3571], ["N", 0.0, 0.8333, 0.3571], ["N", 1.0, 0.3333, 0.3571], ["H", 0.3333, 1.0, 0.3357], ["H", 0.1667, 0.1667, 0.3357], ["H", 0.3333, 0.5, 0.3357], ["H", 0.5, 0.8333, 0.3357], ["H", 0.6667, 0.6667, 0.3357], ["H", 0.6667, 0.1667, 0.3357], ["H", 0.8333, 0.5, 0.3357], ["H", 0.0, 0.8333, 0.3357], ["H", 1.0, 0.3333, 0.3357], ["Ga", 0.995, 0.4987, 0.9998], ["Ga", 0.16, 0.8321, 0.0022], ["Ga", 0.9973, 0.0026, 0.001], ["Ga", 0.1656, 0.334, 0.9996], ["Ga", 0.3295, 0.6684, 0.9997], ["Ga", 0.3306, 0.1649, 0.0013], ["Ga", 0.4962, 0.4997, 0.0004], ["Ga", 0.6615, 0.8332, 0.9996], ["Ga", 0.4952, 0.0006, 0.9994], ["Ga", 0.6626, 0.3342, 0.001], ["Ga", 0.8265, 0.6647, 0.0009], ["Ga", 0.8301, 0.1714, 0.9982], ["N", 0.1612, 0.6654, 0.0139], ["N", 0.3274, 0.9978, 0.0139], ["N", 0.1645, 0.1672, 0.0138], ["N", 0.3306, 0.502, 0.013], ["N", 0.4954, 0.8349, 0.0131], ["N", 0.4962, 0.3329, 0.0142], ["N", 0.6613, 0.6663, 0.0137], ["N", 0.8293, 0.0033, 0.0122], ["N", 0.6634, 0.1669, 0.0131], ["N", 0.8306, 0.5005, 0.0138], ["N", 0.9932, 0.8332, 0.014], ["N", 0.9992, 0.3341, 0.0128], ["Ga", 0.166, 0.666, 0.0546], ["Ga", 0.3331, 0.9998, 0.0547], ["Ga", 0.1666, 0.1669, 0.0546], ["Ga", 0.333, 0.5004, 0.0542], ["Ga", 0.4992, 0.8336, 0.0541], ["Ga", 0.4999, 0.3335, 0.0548], ["Ga", 0.6659, 0.6667, 0.0545], ["Ga", 0.8325, 0.0007, 0.0538], ["Ga", 0.6666, 0.1665, 0.0541], ["Ga", 0.8335, 0.5002, 0.0546], ["Ga", 0.999, 0.8333, 0.0548], ["Ga", 1.0, 0.3333, 0.054], ["N", 0.0, 0.5, 0.0679], ["N", 0.1667, 0.8333, 0.0679], ["N", 0.0, 0.0, 0.0679], ["N", 0.1667, 0.3333, 0.0679], ["N", 0.3333, 0.6667, 0.0679], ["N", 0.3333, 0.1667, 0.0679], ["N", 0.5, 0.5, 0.0679], ["N", 0.6667, 0.8333, 0.0679], ["N", 0.5, 0.0, 0.0679], ["N", 0.6667, 0.3333, 0.0679], ["N", 0.8333, 0.6667, 0.0679], ["N", 0.8333, 0.1667, 0.0679], ["Ga", 0.0, 0.5, 0.1089], ["Ga", 0.1667, 0.8333, 0.1089], ["Ga", 0.0, 0.0, 0.1089], ["Ga", 0.1667, 0.3333, 0.1089], ["Ga", 0.3333, 0.6667, 0.1089], ["Ga", 0.3333, 0.1667, 0.1089], ["Ga", 0.5, 0.5, 0.1089], ["Ga", 0.6667, 0.8333, 0.1089], ["Ga", 0.5, 0.0, 0.1089], ["Ga", 0.6667, 0.3333, 0.1089], ["Ga", 0.8333, 0.6667, 0.1089], ["Ga", 0.8333, 0.1667, 0.1089], ["N", 0.1667, 0.6667, 0.1223], ["N", 0.3333, 1.0, 0.1223], ["N", 0.1667, 0.1667, 0.1223], ["N", 0.3333, 0.5, 0.1223], ["N", 0.5, 0.8333, 0.1223], ["N", 0.5, 0.3333, 0.1223], ["N", 0.6667, 0.6667, 0.1223], ["N", 0.8333, 1.0, 0.1223], ["N", 0.6667, 0.1667, 0.1223], ["N", 0.8333, 0.5, 0.1223], ["N", 0.0, 0.8333, 0.1223], ["N", 1.0, 0.3333, 0.1223], ["Ga", 0.1667, 0.6667, 0.1634], ["Ga", 0.3333, 1.0, 0.1634], ["Ga", 0.1667, 0.1667, 0.1634], ["Ga", 0.3333, 0.5, 0.1634], ["Ga", 0.5, 0.8333, 0.1634], ["Ga", 0.5, 0.3333, 0.1634], ["Ga", 0.6667, 0.6667, 0.1634], ["Ga", 0.8333, 1.0, 0.1634], ["Ga", 0.6667, 0.1667, 0.1634], ["Ga", 0.8333, 0.5, 0.1634], ["Ga", 0.0, 0.8333, 0.1634], ["Ga", 1.0, 0.3333, 0.1634], ["N", 0.0, 0.5, 0.1768], ["N", 0.1667, 0.8333, 0.1768], ["N", 0.0, 0.0, 0.1768], ["N", 0.1667, 0.3333, 0.1768], ["N", 0.3333, 0.6667, 0.1768], ["N", 0.3333, 0.1667, 0.1768], ["N", 0.5, 0.5, 0.1768], ["N", 0.6667, 0.8333, 0.1768], ["N", 0.5, 0.0, 0.1768], ["N", 0.6667, 0.3333, 0.1768], ["N", 0.8333, 0.6667, 0.1768], ["N", 0.8333, 0.1667, 0.1768], ["Ga", 0.0, 0.5, 0.2178], ["Ga", 0.1667, 0.8333, 0.2178], ["Ga", 0.0, 0.0, 0.2178], ["Ga", 0.1667, 0.3333, 0.2178], ["Ga", 0.3333, 0.6667, 0.2178], ["Ga", 0.3333, 0.1667, 0.2178], ["Ga", 0.5, 0.5, 0.2178], ["Ga", 0.6667, 0.8333, 0.2178], ["Ga", 0.5, 0.0, 0.2178], ["Ga", 0.6667, 0.3333, 0.2178], ["Ga", 0.8333, 0.6667, 0.2178], ["Ga", 0.8333, 0.1667, 0.2178], ["N", 0.1667, 0.6667, 0.2313], ["N", 0.3333, 1.0, 0.2313], ["N", 0.1667, 0.1667, 0.2313], ["N", 0.3333, 0.5, 0.2313], ["N", 0.5, 0.8333, 0.2313], ["N", 0.5, 0.3333, 0.2313], ["N", 0.6667, 0.6667, 0.2313], ["N", 0.8333, 1.0, 0.2313], ["N", 0.6667, 0.1667, 0.2313], ["N", 0.8333, 0.5, 0.2313], ["N", 0.0, 0.8333, 0.2313], ["N", 1.0, 0.3333, 0.2313], ["H", 0.3333, 1.0, 0.2526], ["H", 0.1667, 0.1667, 0.2526], ["H", 0.3333, 0.5, 0.2526], ["H", 0.5, 0.8333, 0.2526], ["H", 0.6667, 0.6667, 0.2526], ["H", 0.6667, 0.1667, 0.2526], ["H", 0.8333, 0.5, 0.2526], ["H", 0.0, 0.8333, 0.2526], ["H", 1.0, 0.3333, 0.2526], ["O", 0.1775, 0.8364, 0.6244], ["Ti", 0.1813, 0.5587, 0.7785], ["O", 0.8432, 0.2114, 0.96], ["O", 0.0049, 0.8716, 0.7094], ["O", 0.2969, 0.6702, 0.9618], ["O", 0.6084, 0.8337, 0.8091], ["La", 0.9024, 0.867, 0.6551], ["O", 0.473, 0.193, 0.861], ["O", 0.5926, 0.0082, 0.8548], ["O", 0.6369, 0.8189, 0.9621], ["La", 0.813, 0.6433, 0.8787], ["Ti", 0.4694, 0.8482, 0.8717], ["O", 0.4879, 0.4757, 0.9615], ["O", 0.233, 0.2441, 0.9103], ["O", 0.7797, 0.2053, 0.7284], ["Ti", 0.3513, 0.7925, 0.7353], ["Ti", 0.6041, 0.1338, 0.7178], ["O", 0.3379, 0.1652, 0.6272], ["La", 0.9871, 0.161, 0.925], ["O", 0.8322, 0.3571, 0.6732], ["Ti", 0.2835, 0.3301, 0.8124], ["O", 0.3138, 0.6789, 0.6275], ["O", 0.128, 0.6644, 0.8014], ["O", 0.4927, 0.4632, 0.6268], ["O", 0.2125, 0.834, 0.7292], ["O", 0.8413, 0.6494, 0.626], ["O", 0.1758, 0.5647, 0.6791], ["O", 0.6479, 0.1902, 0.9202], ["O", 0.7211, 0.5408, 0.6752], ["O", 0.8183, 0.8071, 0.7496], ["Ti", 0.5983, 0.1684, 0.8414], ["O", 0.6603, 0.6384, 0.7998], ["O", 0.427, 0.5553, 0.6732], ["O", 0.9763, 0.0879, 0.684], ["O", 0.1374, 0.1711, 0.8044], ["O", 0.7636, 0.2866, 0.8583], ["O", 0.1831, 0.3158, 0.9612], ["Ti", 0.7621, 0.8239, 0.7826], ["O", 0.2525, 0.4701, 0.7998], ["Ti", 0.3391, 0.3285, 0.6434], ["Ti", 0.3246, 0.2032, 0.8782], ["O", 0.2678, 0.1484, 0.7272], ["O", 0.3191, 0.2774, 0.6815], ["O", 0.6465, 0.0577, 0.683], ["La", 0.097, 0.9721, 0.7597], ["O", 0.6337, 0.3046, 0.8113], ["Ti", 0.6087, 0.7078, 0.836], ["O", 0.5189, 0.8376, 0.9073], ["O", 0.7845, 0.4851, 0.9166], ["O", 0.7684, 0.81, 0.8545], ["Ti", 0.9333, 0.3317, 0.871], ["Ti", 0.5534, 0.924, 0.7833], ["O", 0.0425, 0.7644, 0.8579], ["Ti", 0.7051, 0.2022, 0.6531], ["Ti", 0.6473, 0.8057, 0.9252], ["Ti", 0.1479, 0.6622, 0.9459], ["O", 0.4757, 0.0242, 0.9621], ["O", 0.3804, 0.7672, 0.7731], ["Ti", 0.5969, 0.5862, 0.6889], ["O", 0.6508, 0.637, 0.9154], ["La", 0.5212, 0.8306, 0.6582], ["O", 0.6885, 0.7752, 0.6888], ["O", 0.8194, 0.6748, 0.9616], ["Ti", 0.1299, 0.1776, 0.7048], ["Ti", 0.4698, 0.1311, 0.9351], ["O", 0.2293, 0.5893, 0.7369], ["Ti", 0.975, 0.83, 0.9466], ["Ti", 0.2989, 0.5478, 0.6999], ["Ti", 0.8343, 0.5153, 0.6502], ["Ti", 0.3324, 0.3145, 0.9433], ["Ti", 0.644, 0.4887, 0.9362], ["O", 0.0246, 0.1125, 0.7375], ["O", 0.9915, 0.5072, 0.9604], ["O", 0.721, 0.9635, 0.7672], ["O", 0.3311, 0.0257, 0.9104], ["O", 0.1223, 0.8067, 0.9628], ["O", 0.6845, 0.8325, 0.6289], ["O", 0.9266, 0.904, 0.8001], ["O", 0.2995, 0.8446, 0.6696], ["O", 0.4639, 0.6957, 0.8556], ["O", 0.5934, 0.5263, 0.8484], ["La", 0.9997, 0.0278, 0.8421], ["O", 0.0104, 0.5342, 0.6277], ["O", 0.0152, 0.4372, 0.7664], ["O", 0.0443, 0.5004, 0.8535], ["O", 0.3426, 0.1745, 0.9619], ["O", 0.014, 0.6775, 0.6725], ["O", 0.3069, 0.8493, 0.866], ["O", 0.7981, 0.16, 0.6291], ["O", 0.9992, 0.8306, 0.9103], ["O", 0.0042, 0.9941, 0.9618], ["O", 0.5154, 0.4684, 0.7185], ["O", 0.4921, 0.3287, 0.9193], ["Ti", 0.1287, 0.8386, 0.6946], ["O", 0.1569, 0.713, 0.9102], ["Ti", 0.799, 0.3269, 0.9365], ["O", 0.2898, 0.2979, 0.8516], ["Ti", 0.4348, 0.2733, 0.7121], ["O", 0.6719, 0.3566, 0.9624], ["O", 0.0191, 0.0093, 0.6239], ["O", 0.8362, 0.5588, 0.8287], ["O", 0.7, 0.3493, 0.629], ["O", 0.1907, 0.9964, 0.6713], ["Ti", 0.1659, 0.6691, 0.6476], ["La", 0.9806, 0.4096, 0.7185], ["La", 0.7991, 0.9764, 0.7201], ["O", 0.5419, 0.0635, 0.8007], ["O", 0.4959, 0.0272, 0.6311], ["O", 0.1976, 0.3329, 0.6275], ["O", 0.164, 0.3607, 0.7097], ["O", 0.9712, 0.1923, 0.8691], ["O", 0.9378, 0.345, 0.9098], ["O", 0.4333, 0.7437, 0.7071], ["Ti", 0.6461, 0.4797, 0.8165], ["O", 0.4495, 0.3496, 0.7968], ["O", 0.5368, 0.2322, 0.7443], ["Ti", 0.4825, 0.1969, 0.7824], ["O", 0.5259, 0.2048, 0.6907], ["Ti", 0.3054, 0.9882, 0.6446], ["Ti", 0.0261, 0.6275, 0.8327], ["Ti", 0.1878, 0.8693, 0.888], ["O", 0.5166, 0.9738, 0.7401], ["O", 0.3118, 0.0663, 0.7838], ["O", 0.8163, 0.9391, 0.916], ["O", 0.1767, 0.0334, 0.8706]]}, "structure_after_r2scan": {"lattice_angstrom": [[9.567, 5.524, 0.0], [-9.567, 5.524, 0.0], [0.0, 0.0, 47.691]], "sites_fractional": [["Ga", 0.0018, 0.5025, 0.5884], ["Ga", 0.1658, 0.8336, 0.5854], ["Ga", 0.004, 0.0036, 0.5871], ["Ga", 0.1711, 0.3341, 0.5892], ["Ga", 0.3342, 0.6686, 0.5881], ["Ga", 0.335, 0.1683, 0.5877], ["Ga", 0.5032, 0.5, 0.5882], ["Ga", 0.6735, 0.835, 0.5901], ["Ga", 0.5025, 0.0053, 0.5904], ["Ga", 0.6699, 0.3357, 0.5891], ["Ga", 0.8356, 0.6658, 0.5872], ["Ga", 0.8329, 0.1654, 0.5899], ["N", 0.1677, 0.6666, 0.5741], ["N", 0.3363, 0.0018, 0.5749], ["N", 0.1716, 0.1709, 0.574], ["N", 0.3365, 0.5033, 0.5753], ["N", 0.5039, 0.8377, 0.5768], ["N", 0.5039, 0.3329, 0.5747], ["N", 0.6685, 0.667, 0.5751], ["N", 0.8347, 0.0029, 0.575], ["N", 0.6678, 0.1682, 0.5757], ["N", 0.8351, 0.4986, 0.5744], ["N", 0.9999, 0.8329, 0.5737], ["N", 0.002, 0.3337, 0.5769], ["Ga", 0.1667, 0.6661, 0.5335], ["Ga", 0.3348, 0.001, 0.5339], ["Ga", 0.1675, 0.1675, 0.5337], ["Ga", 0.3337, 0.5003, 0.5343], ["Ga", 0.5011, 0.8346, 0.535], ["Ga", 0.5009, 0.3332, 0.534], ["Ga", 0.6668, 0.667, 0.5342], ["Ga", 0.833, 0.0004, 0.5343], ["Ga", 0.6667, 0.1668, 0.5346], ["Ga", 0.8333, 0.4995, 0.5338], ["Ga", 0.9995, 0.8332, 0.5333], ["Ga", 0.0001, 0.3329, 0.5348], ["N", 0.0, 0.5, 0.5204], ["N", 0.1667, 0.8333, 0.5204], ["N", 0.0, 0.0, 0.5204], ["N", 0.1667, 0.3333, 0.5204], ["N", 0.3333, 0.6667, 0.5204], ["N", 0.3333, 0.1667, 0.5204], ["N", 0.5, 0.5, 0.5204], ["N", 0.6667, 0.8333, 0.5204], ["N", 0.5, 0.0, 0.5204], ["N", 0.6667, 0.3333, 0.5204], ["N", 0.8333, 0.6667, 0.5204], ["N", 0.8333, 0.1667, 0.5204], ["Ga", 0.0, 0.5, 0.4794], ["Ga", 0.1667, 0.8333, 0.4794], ["Ga", 0.0, 0.0, 0.4794], ["Ga", 0.1667, 0.3333, 0.4794], ["Ga", 0.3333, 0.6667, 0.4794], ["Ga", 0.3333, 0.1667, 0.4794], ["Ga", 0.5, 0.5, 0.4794], ["Ga", 0.6667, 0.8333, 0.4794], ["Ga", 0.5, 0.0, 0.4794], ["Ga", 0.6667, 0.3333, 0.4794], ["Ga", 0.8333, 0.6667, 0.4794], ["Ga", 0.8333, 0.1667, 0.4794], ["N", 0.1667, 0.6667, 0.466], ["N", 0.3333, 1.0, 0.466], ["N", 0.1667, 0.1667, 0.466], ["N", 0.3333, 0.5, 0.466], ["N", 0.5, 0.8333, 0.466], ["N", 0.5, 0.3333, 0.466], ["N", 0.6667, 0.6667, 0.466], ["N", 0.8333, 1.0, 0.466], ["N", 0.6667, 0.1667, 0.466], ["N", 0.8333, 0.5, 0.466], ["N", 0.0, 0.8333, 0.466], ["N", 1.0, 0.3333, 0.466], ["Ga", 0.1667, 0.6667, 0.4249], ["Ga", 0.3333, 1.0, 0.4249], ["Ga", 0.1667, 0.1667, 0.4249], ["Ga", 0.3333, 0.5, 0.4249], ["Ga", 0.5, 0.8333, 0.4249], ["Ga", 0.5, 0.3333, 0.4249], ["Ga", 0.6667, 0.6667, 0.4249], ["Ga", 0.8333, 1.0, 0.4249], ["Ga", 0.6667, 0.1667, 0.4249], ["Ga", 0.8333, 0.5, 0.4249], ["Ga", 0.0, 0.8333, 0.4249], ["Ga", 1.0, 0.3333, 0.4249], ["N", 0.0, 0.5, 0.4115], ["N", 0.1667, 0.8333, 0.4115], ["N", 0.0, 0.0, 0.4115], ["N", 0.1667, 0.3333, 0.4115], ["N", 0.3333, 0.6667, 0.4115], ["N", 0.3333, 0.1667, 0.4115], ["N", 0.5, 0.5, 0.4115], ["N", 0.6667, 0.8333, 0.4115], ["N", 0.5, 0.0, 0.4115], ["N", 0.6667, 0.3333, 0.4115], ["N", 0.8333, 0.6667, 0.4115], ["N", 0.8333, 0.1667, 0.4115], ["Ga", 0.0, 0.5, 0.3705], ["Ga", 0.1667, 0.8333, 0.3705], ["Ga", 0.0, 0.0, 0.3705], ["Ga", 0.1667, 0.3333, 0.3705], ["Ga", 0.3333, 0.6667, 0.3705], ["Ga", 0.3333, 0.1667, 0.3705], ["Ga", 0.5, 0.5, 0.3705], ["Ga", 0.6667, 0.8333, 0.3705], ["Ga", 0.5, 0.0, 0.3705], ["Ga", 0.6667, 0.3333, 0.3705], ["Ga", 0.8333, 0.6667, 0.3705], ["Ga", 0.8333, 0.1667, 0.3705], ["N", 0.1667, 0.6667, 0.3571], ["N", 0.3333, 1.0, 0.3571], ["N", 0.1667, 0.1667, 0.3571], ["N", 0.3333, 0.5, 0.3571], ["N", 0.5, 0.8333, 0.3571], ["N", 0.5, 0.3333, 0.3571], ["N", 0.6667, 0.6667, 0.3571], ["N", 0.8333, 1.0, 0.3571], ["N", 0.6667, 0.1667, 0.3571], ["N", 0.8333, 0.5, 0.3571], ["N", 0.0, 0.8333, 0.3571], ["N", 1.0, 0.3333, 0.3571], ["H", 0.3333, 1.0, 0.3357], ["H", 0.1667, 0.1667, 0.3357], ["H", 0.3333, 0.5, 0.3357], ["H", 0.5, 0.8333, 0.3357], ["H", 0.6667, 0.6667, 0.3357], ["H", 0.6667, 0.1667, 0.3357], ["H", 0.8333, 0.5, 0.3357], ["H", 0.0, 0.8333, 0.3357], ["H", 1.0, 0.3333, 0.3357], ["Ga", 0.9965, 0.497, 0.9995], ["Ga", 0.1603, 0.8306, 0.0011], ["Ga", 0.0017, 0.001, 0.0008], ["Ga", 0.1682, 0.3324, 0.9989], ["Ga", 0.3307, 0.6671, 0.9999], ["Ga", 0.3325, 0.1631, 0.0011], ["Ga", 0.4982, 0.4977, 0.9997], ["Ga", 0.6624, 0.8302, 0.0], ["Ga", 0.4965, 0.9989, 0.9993], ["Ga", 0.6651, 0.3326, 0.001], ["Ga", 0.8292, 0.6645, 0.0004], ["Ga", 0.8325, 0.1687, 0.9982], ["N", 0.162, 0.6644, 0.0138], ["N", 0.3286, 0.9959, 0.0136], ["N", 0.1677, 0.1672, 0.0138], ["N", 0.3328, 0.5003, 0.0126], ["N", 0.4973, 0.8337, 0.0132], ["N", 0.4983, 0.3314, 0.014], ["N", 0.663, 0.6637, 0.0136], ["N", 0.8318, 0.0007, 0.0119], ["N", 0.6657, 0.1652, 0.013], ["N", 0.8325, 0.4999, 0.0136], ["N", 0.9947, 0.8316, 0.0141], ["N", 0.0016, 0.3325, 0.0125], ["Ga", 0.1658, 0.6661, 0.0544], ["Ga", 0.3329, 0.9994, 0.0545], ["Ga", 0.167, 0.1672, 0.0545], ["Ga", 0.3332, 0.5, 0.0539], ["Ga", 0.4994, 0.8336, 0.0541], ["Ga", 0.5, 0.3334, 0.0546], ["Ga", 0.6661, 0.6661, 0.0544], ["Ga", 0.833, 0.0005, 0.0537], ["Ga", 0.6667, 0.1662, 0.054], ["Ga", 0.8338, 0.5004, 0.0544], ["Ga", 0.9992, 0.833, 0.0547], ["Ga", 0.0005, 0.3333, 0.0538], ["N", 0.0, 0.5, 0.0679], ["N", 0.1667, 0.8333, 0.0679], ["N", 0.0, 0.0, 0.0679], ["N", 0.1667, 0.3333, 0.0679], ["N", 0.3333, 0.6667, 0.0679], ["N", 0.3333, 0.1667, 0.0679], ["N", 0.5, 0.5, 0.0679], ["N", 0.6667, 0.8333, 0.0679], ["N", 0.5, 0.0, 0.0679], ["N", 0.6667, 0.3333, 0.0679], ["N", 0.8333, 0.6667, 0.0679], ["N", 0.8333, 0.1667, 0.0679], ["Ga", 0.0, 0.5, 0.1089], ["Ga", 0.1667, 0.8333, 0.1089], ["Ga", 0.0, 0.0, 0.1089], ["Ga", 0.1667, 0.3333, 0.1089], ["Ga", 0.3333, 0.6667, 0.1089], ["Ga", 0.3333, 0.1667, 0.1089], ["Ga", 0.5, 0.5, 0.1089], ["Ga", 0.6667, 0.8333, 0.1089], ["Ga", 0.5, 0.0, 0.1089], ["Ga", 0.6667, 0.3333, 0.1089], ["Ga", 0.8333, 0.6667, 0.1089], ["Ga", 0.8333, 0.1667, 0.1089], ["N", 0.1667, 0.6667, 0.1223], ["N", 0.3333, 1.0, 0.1223], ["N", 0.1667, 0.1667, 0.1223], ["N", 0.3333, 0.5, 0.1223], ["N", 0.5, 0.8333, 0.1223], ["N", 0.5, 0.3333, 0.1223], ["N", 0.6667, 0.6667, 0.1223], ["N", 0.8333, 1.0, 0.1223], ["N", 0.6667, 0.1667, 0.1223], ["N", 0.8333, 0.5, 0.1223], ["N", 0.0, 0.8333, 0.1223], ["N", 1.0, 0.3333, 0.1223], ["Ga", 0.1667, 0.6667, 0.1634], ["Ga", 0.3333, 1.0, 0.1634], ["Ga", 0.1667, 0.1667, 0.1634], ["Ga", 0.3333, 0.5, 0.1634], ["Ga", 0.5, 0.8333, 0.1634], ["Ga", 0.5, 0.3333, 0.1634], ["Ga", 0.6667, 0.6667, 0.1634], ["Ga", 0.8333, 1.0, 0.1634], ["Ga", 0.6667, 0.1667, 0.1634], ["Ga", 0.8333, 0.5, 0.1634], ["Ga", 0.0, 0.8333, 0.1634], ["Ga", 1.0, 0.3333, 0.1634], ["N", 0.0, 0.5, 0.1768], ["N", 0.1667, 0.8333, 0.1768], ["N", 0.0, 0.0, 0.1768], ["N", 0.1667, 0.3333, 0.1768], ["N", 0.3333, 0.6667, 0.1768], ["N", 0.3333, 0.1667, 0.1768], ["N", 0.5, 0.5, 0.1768], ["N", 0.6667, 0.8333, 0.1768], ["N", 0.5, 0.0, 0.1768], ["N", 0.6667, 0.3333, 0.1768], ["N", 0.8333, 0.6667, 0.1768], ["N", 0.8333, 0.1667, 0.1768], ["Ga", 0.0, 0.5, 0.2178], ["Ga", 0.1667, 0.8333, 0.2178], ["Ga", 0.0, 0.0, 0.2178], ["Ga", 0.1667, 0.3333, 0.2178], ["Ga", 0.3333, 0.6667, 0.2178], ["Ga", 0.3333, 0.1667, 0.2178], ["Ga", 0.5, 0.5, 0.2178], ["Ga", 0.6667, 0.8333, 0.2178], ["Ga", 0.5, 0.0, 0.2178], ["Ga", 0.6667, 0.3333, 0.2178], ["Ga", 0.8333, 0.6667, 0.2178], ["Ga", 0.8333, 0.1667, 0.2178], ["N", 0.1667, 0.6667, 0.2313], ["N", 0.3333, 1.0, 0.2313], ["N", 0.1667, 0.1667, 0.2313], ["N", 0.3333, 0.5, 0.2313], ["N", 0.5, 0.8333, 0.2313], ["N", 0.5, 0.3333, 0.2313], ["N", 0.6667, 0.6667, 0.2313], ["N", 0.8333, 1.0, 0.2313], ["N", 0.6667, 0.1667, 0.2313], ["N", 0.8333, 0.5, 0.2313], ["N", 0.0, 0.8333, 0.2313], ["N", 1.0, 0.3333, 0.2313], ["H", 0.3333, 1.0, 0.2526], ["H", 0.1667, 0.1667, 0.2526], ["H", 0.3333, 0.5, 0.2526], ["H", 0.5, 0.8333, 0.2526], ["H", 0.6667, 0.6667, 0.2526], ["H", 0.6667, 0.1667, 0.2526], ["H", 0.8333, 0.5, 0.2526], ["H", 0.0, 0.8333, 0.2526], ["H", 1.0, 0.3333, 0.2526], ["O", 0.1816, 0.8382, 0.6244], ["Ti", 0.1875, 0.5414, 0.7775], ["O", 0.8476, 0.2002, 0.9596], ["O", 0.007, 0.8627, 0.7107], ["O", 0.2969, 0.6661, 0.9623], ["O", 0.6022, 0.8018, 0.8086], ["La", 0.8996, 0.8583, 0.6553], ["O", 0.4694, 0.1697, 0.8589], ["O", 0.6136, 0.9959, 0.8519], ["O", 0.6349, 0.8029, 0.9625], ["La", 0.8275, 0.6302, 0.8783], ["Ti", 0.4963, 0.8467, 0.872], ["O", 0.4931, 0.4684, 0.961], ["O", 0.2367, 0.2267, 0.9097], ["O", 0.782, 0.2004, 0.7271], ["Ti", 0.3557, 0.7825, 0.7347], ["Ti", 0.6041, 0.1261, 0.7172], ["O", 0.3379, 0.1645, 0.6275], ["La", 0.9957, 0.1528, 0.9262], ["O", 0.8323, 0.3571, 0.6726], ["Ti", 0.2907, 0.3124, 0.8111], ["O", 0.315, 0.6778, 0.627], ["O", 0.1363, 0.6447, 0.8015], ["O", 0.4943, 0.4605, 0.6257], ["O", 0.2181, 0.8247, 0.7286], ["O", 0.8423, 0.6473, 0.6255], ["O", 0.1763, 0.5574, 0.6779], ["O", 0.6529, 0.1843, 0.9199], ["O", 0.7199, 0.5413, 0.6739], ["O", 0.8061, 0.7879, 0.7486], ["Ti", 0.6024, 0.1522, 0.8405], ["O", 0.6725, 0.6212, 0.8001], ["O", 0.4277, 0.5419, 0.6723], ["O", 0.9744, 0.0752, 0.6841], ["O", 0.1448, 0.1574, 0.8004], ["O", 0.7626, 0.2723, 0.8593], ["O", 0.1893, 0.3117, 0.9603], ["Ti", 0.762, 0.807, 0.7823], ["O", 0.2641, 0.4541, 0.7981], ["Ti", 0.3436, 0.3328, 0.6439], ["Ti", 0.3198, 0.1725, 0.8776], ["O", 0.2679, 0.1415, 0.7274], ["O", 0.3201, 0.2709, 0.6819], ["O", 0.6493, 0.0551, 0.6818], ["La", 0.1, 0.9666, 0.7597], ["O", 0.645, 0.2891, 0.8107], ["Ti", 0.618, 0.6888, 0.837], ["O", 0.5685, 0.8557, 0.9069], ["O", 0.7909, 0.4747, 0.9167], ["O", 0.7822, 0.7959, 0.8537], ["Ti", 0.9301, 0.3062, 0.8714], ["Ti", 0.555, 0.9038, 0.7848], ["O", 0.0615, 0.7285, 0.8594], ["Ti", 0.7062, 0.199, 0.6527], ["Ti", 0.6623, 0.7891, 0.9267], ["Ti", 0.1489, 0.6602, 0.9467], ["O", 0.4789, 0.0156, 0.9616], ["O", 0.3854, 0.7552, 0.7723], ["Ti", 0.5988, 0.5833, 0.6896], ["O", 0.6527, 0.6208, 0.9141], ["La", 0.5229, 0.8277, 0.6579], ["O", 0.6878, 0.7734, 0.6883], ["O", 0.8211, 0.6718, 0.961], ["Ti", 0.1285, 0.1683, 0.7047], ["Ti", 0.4757, 0.1252, 0.9349], ["O", 0.2314, 0.5775, 0.7363], ["Ti", 0.9642, 0.8294, 0.9438], ["Ti", 0.2972, 0.5357, 0.6987], ["Ti", 0.8357, 0.5116, 0.6495], ["Ti", 0.3377, 0.3062, 0.9425], ["Ti", 0.6481, 0.4773, 0.9361], ["O", 0.0236, 0.1042, 0.7373], ["O", 0.9914, 0.4987, 0.9601], ["O", 0.7235, 0.9526, 0.7687], ["O", 0.3391, 0.0239, 0.9091], ["O", 0.1198, 0.8015, 0.9624], ["O", 0.6839, 0.8294, 0.6282], ["O", 0.9303, 0.8926, 0.7988], ["O", 0.3011, 0.8406, 0.6693], ["O", 0.4809, 0.6862, 0.858], ["O", 0.6021, 0.51, 0.8487], ["La", 0.013, 0.0251, 0.8401], ["O", 0.011, 0.5338, 0.6273], ["O", 0.0199, 0.4211, 0.7664], ["O", 0.0485, 0.46, 0.8509], ["O", 0.3475, 0.1689, 0.9617], ["O", 0.0158, 0.6753, 0.6719], ["O", 0.3354, 0.8497, 0.867], ["O", 0.8003, 0.1595, 0.6285], ["O", 0.0142, 0.8019, 0.91], ["O", 0.0248, 0.9985, 0.9623], ["O", 0.5173, 0.4606, 0.7187], ["O", 0.4988, 0.3196, 0.9195], ["Ti", 0.1308, 0.8328, 0.6949], ["O", 0.1847, 0.7023, 0.9104], ["Ti", 0.8062, 0.3196, 0.9365], ["O", 0.2754, 0.2608, 0.8498], ["Ti", 0.4345, 0.2662, 0.7119], ["O", 0.6769, 0.3486, 0.9624], ["O", 0.0161, 0.0014, 0.624], ["O", 0.8459, 0.5417, 0.829], ["O", 0.7012, 0.3478, 0.6285], ["O", 0.1909, 0.9916, 0.672], ["Ti", 0.1683, 0.6678, 0.6476], ["La", 0.9806, 0.4073, 0.7181], ["La", 0.7973, 0.9709, 0.7208], ["O", 0.5438, 0.047, 0.8009], ["O", 0.497, 0.026, 0.6305], ["O", 0.2016, 0.3322, 0.6273], ["O", 0.1575, 0.3502, 0.7082], ["O", 0.962, 0.1618, 0.8713], ["O", 0.9423, 0.3319, 0.9098], ["O", 0.4313, 0.7291, 0.7059], ["Ti", 0.6563, 0.4634, 0.8167], ["O", 0.4584, 0.3333, 0.797], ["O", 0.5385, 0.2211, 0.744], ["Ti", 0.4883, 0.1804, 0.7821], ["O", 0.5234, 0.1957, 0.6903], ["Ti", 0.3078, 0.9889, 0.6451], ["Ti", 0.0333, 0.5961, 0.8327], ["Ti", 0.2001, 0.8479, 0.8882], ["O", 0.524, 0.9614, 0.7378], ["O", 0.318, 0.0503, 0.7826], ["O", 0.8496, 0.9024, 0.922], ["O", 0.1727, 0.0038, 0.8697]]}, "definitions": "The barrier for holes is the channel's valence edge less the insulator's, and that for electrons is the insulator's conduction edge less the channel's. By our own rule, the glass's valence edge passes over one filled level for every 20 anions, which in oxides usually puts it 0.2 to 0.7 eV under the highest, and with nitrogen can put it further. Its conduction edge passes over up to as many empty levels that are spread over fewer than ten atoms.", "run_times": ["r²SCAN and HSE06 on the channel's crystal (4 atoms): 11 s on 16 vCPUs (Intel Xeon).", "melt, quench and vibrations of the glass with PET-MAD, 6 runs (116 atoms): 938 to 2,749 s each on 4 vCPUs (AMD EPYC, Intel Xeon).", "r²SCAN relaxation of the glass in the DFT code, 6 runs (116 atoms): 180 to 1,814 s each on 16 vCPUs (AMD EPYC, Intel Xeon).", "levels of the glass in the DFT code, once with HSE06 and twice with dielectric-dependent PBE0, 6 runs (116 atoms): 400 to 1,444 s each on 16 vCPUs (AMD EPYC, Intel Xeon).", "melt and quench of the insulator on the channel with PET-MAD, 10 runs (293 atoms): 932 to 1,775 s each on 16 vCPUs (AMD EPYC).", "r²SCAN relaxation of the stack in the DFT code, 10 runs (383 atoms): 616 to 1,020 s each on 16 vCPUs (AMD EPYC, Intel Xeon)."]}